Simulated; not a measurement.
{"formula": "CsSrHgF6", "space_group": "Imma", "property": "refractive index and optical absorption", "method": {"name": "r²SCAN by independent particles, moved to HSE06's gap, without excitons, local fields, phonons or spin–orbit coupling", "program": "dft", "known_error": "We have no test on magnets, and in our tests on 54 other crystals with direct gaps over 1.2 eV, it missed the refractive index measured below the gap by 3% on average."}, "notes": ["The onsets share the error of HSE06's gap. We have no test on such magnets, and in our tests on 44 magnetic insulators of 3d metals HSE06 missed the measured gap by 0.7 eV on average.", "Coordinates of k are in the reciprocal axes of the conventional cell.", "The remaining notes are on the crystal's structure and ground state.", "r²SCAN can choose the wrong magnetic order, or give one to a crystal that really has none."], "caution": "Some of these results are doubtful; see the notes after them.", "structure": {"cell": {"a": 7.882, "b": 8.242, "c": 10.825}, "sites": [["Cs", "4e", 0, 0.25, 0.6475], ["Sr", "4c", 0.25, 0.25, 0.25], ["Hg", "4a", 0, 0, 0], ["F", "4e", 0, 0.25, 0.1084], ["F", "4e", 0, 0.25, 0.3751], ["F", "16j", 0.1857, 0.0289, 0.8649]], "relaxed_in": "r²SCAN", "starting_structure": "a calculated one from the Alexandria database"}, "values": {"refractive_index_at_long_wavelengths": 1.67, "electronic_permittivity": 2.8, "refractive_index_at_589_nm": 2.01, "refractive_index_at_589_nm_by_polarisation": {"along a": 2.11, "along b": 1.49, "along c": 2.34}, "birefringence_at_long_wavelengths": 0.325, "birefringence_at_589_nm": 0.85, "abbe_number": null, "onset_of_direct_absorption_at_1_per_μm_eV": 2.27, "onset_above_band_gap_eV": 0.02, "onset_of_direct_absorption_at_10_per_μm_eV": 2.27, "direct_absorption_at_589_nm_per_μm": 0, "efficiency_of_an_ideal_solar_cell_0.5_μm_thick_by_direct_absorption_percent": 14.3}, "ground_state": {"method": "r²SCAN", "program": "dft", "energy_above_hull_meV_per_atom": 39, "magnetic_order": "antiferromagnetic"}, "notes_on_the_results": {"notes": ["Every transition is moved up by 1.30 eV, which makes the least direct gap 2.27 eV, as in HSE06. The band gap in HSE06 is 2.25 eV, and without phonons nothing is absorbed between the two.", "The transition across r²SCAN's least direct gap, at the zone-boundary point k = (0, 0.5, 0.5), is weak: its Kane energy 2|p|²/m is 0.10 eV, as a mean over polarisations (0.00 along a, 0.00 along b and 0.31 along c). No transition at that point up to 3.0 eV higher has a mean Kane energy of 1 eV. But absorption is strong just above that gap, so the transition across the least direct gap doesn't describe the edge.", "The polarisations' onsets lie close together: their spread, from where one reaches 1 per μm to where all do, is 0.01 eV.", "Up to 9 eV, the mean ε₂, smoothed by 0.1 eV, has 6 peaks, of which the lowest in energy and the most prominent are 3.2 at 2.3 eV, 1.9 at 3.9 eV, 4.2 at 4.9 eV and 0.75 at 8.0 eV.", "The mean index doesn't rise from 656 nm to 486, where it is 1.84 and 1.17, so it has no Abbe number.", "Sunlight (AM1.5G) offers 9.8 mA/cm² above the band gap of 2.25 eV, of which a film 500 nm thick on a mirror, with no reflection at its front, absorbs 8.0. With only the radiative loss of a perfect absorber with that gap, a film's efficiency would be 14.3%. That is as uncertain as the absorption near the edge.", "The shift exceeds the gap that it corrects, so the strength of the absorption near the edge is uncertain. Where that absorption is strong, the index is uncertain too, even at long wavelengths. In a magnet one shift for all transitions is crude, and those within an ion's own shell, which colour many such crystals, are missing. If p, d or f levels of Hg form a band edge, spin–orbit coupling mixes them, which can brighten a weak or forbidden transition, though not one that parity forbids.", "The remaining notes are on the crystal's structure and ground state.", "At its size, the gap in r²SCAN is typically 20 to 40% too narrow, by our tests, and can be under half the real one."]}, "run_times": {"this_property": ["HSE06 single point with band energies (18 atoms, 3×3×3 k-mesh, bands at 5 k-points, spin-polarised): 50 s on 16 vCPUs (Intel Xeon).", "r²SCAN single point with independent-particle optics (18 atoms, 5×5×5 k-mesh, 160 bands, k·p interpolation between the k-points, spin-polarised): 82 s on 16 vCPUs (Intel Xeon).", "r²SCAN single point with independent-particle optics (18 atoms, 5×5×5 k-mesh, 1 k-point for the optics, 36 empty bands, spin-polarised): 42 s on 16 vCPUs (Intel Xeon).", "Together these used 46 vCPU-minutes."]}}